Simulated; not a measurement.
{"material": "amorphous La₂Hf₂O₇", "defect": "Zr in place of Hf", "method": "These results are calculated by density functional theory, in the hybrid HSE06 unless a key names another functional. The film is modelled by 6 periodic cells, with no surface, which were chosen from 8 for a low energy and a wide gap. First the learned potential PET-MAD-S 1.6 quenched them from the melt at about 80 K/ps, with springs to keep hot anions from pairing. r²SCAN then aged each by keeping whichever of over 100 local disturbances lowered it, and r²SCAN+rVV10 relaxed it to zero stress. Plain r²SCAN then relaxed its atoms once more. Each site is a random Hf atom of a cell. The film only relaxes about the defect, and isn't melted or annealed with it, so an impurity that was there during growth may be bonded otherwise. Our plane-wave PAW DFT code relaxed each charge at fixed volume and spin, first in r²SCAN (500 eV) from distorted starts and from the neighbouring charges' structures, and then in HSE06 (450 eV) from the best of those, at Γ. Spin–orbit coupling and zero-point motion are left out. Charged cells have Kumagai and Oba's correction, and vertical levels that of Gake et al., both in our own code, with the film's dielectric constants from perturbation theory in r²SCAN, at Γ in one to three of its cells.", "known_error": "In our tests, mostly on vacancies, H and main-group guests in oxides and nitrides, a site's thermodynamic level in HSE06 moved by 0.05 eV in VASP at the same structures (root mean square), by 0.2 in a cell four times as large, and by 0.2 with 60% more starts, which moved a mean of six sites by 0.1. Most hardly moved, and a few by 1 eV or more. Those starts moved HSE06's vertical levels by 0.4 eV, and formation energies in both HSE06 and r²SCAN by 0.2, apart from two sites in Si₃N₄. Where we compared them, HSE06's gaps of such cells lay from about 1.5 eV under measured ones (SiO₂ and AlN) to about 1 over (Nb₂O₅), so whether a level near an edge is in a real film's gap isn't settled.", "check_against_measurements": "In HSE06, eleven vertical levels in amorphous oxides were 0.9 eV from measured absorption, photoemission and detrapping energies (root mean square), which misses our bar of 0.6, though an absorption also has the attraction that these leave out. The error in a change was 1.2 eV, against 2.1 for predicting none. HSE06's thermodynamic levels in two silicate glasses failed against redox potentials in melts: under 80% of pairs were in order, and changes were worse than predicting none. A melt compensates each charge and these cells don't, and the errors follow the defect's charge, by about 1 eV for each unit.", "definitions": "A level is the Fermi level at which two relaxed charges are equal in energy, whatever barrier lies between them. A vertical level keeps the atoms of its first charge, and has no attraction between electron and hole. Each method's edges are its own highest filled and lowest empty levels of the same cell with nothing added. They can be tail states, and they and the film's own traps can lie on the miscoordinated atoms that a fast quench leaves. U is the level at which a charge gains an electron less that at which it loses one. It is given only at sites where every carrier is on or beside the defect, and the spin on the Zr changes in both steps with no bond between anions made or broken, so its mean needn't be the difference of the mean levels. A carrier counts as spread if under about half of it lies in a sphere of 15 atoms' volume. So small a cell can't hold a shallow, hydrogen-like state. A state with no unpaired electron is spin-restricted. Each method has its own state of each charge, which is the lowest that it found, except that one with a spread carrier has to be 0.7 eV lower to count, and one with a carrier trapped elsewhere 0.5 eV. Charges that weren't tried can be lower, as the film itself can trap further carriers. A bond is any contact within 0.45 Å of the covalent radii's sum that no third atom bridges at over 80°. Formation energies have the Fermi level at the method's own valence edge, and exchange atoms with ω-Zr and hcp Hf. They leave out what the glass itself gained, where undoing the defect shows a gain. If the Zr held all the change, its formal valence would be the charge plus 4. An atom's spin or share is that in its Voronoi cell.", "charges_tried": ["+1", "0", "−1"], "site": "1 of 6", "place_angstrom": [2.31, 1.45, 9.1], "bonds_of_the_Hf_that_was_there_in_r2scan": "O at 2.00, O at 2.02, O at 2.03, O at 2.10, O at 2.16, O at 2.18 Å", "the_host_cells_atoms_by_number_of_bonds_in_r2scan": {"Hf": {"6": 19, "7": 1}, "La": {"5": 1, "6": 3, "7": 10, "8": 6}, "O": {"3": 19, "4": 50, "5": 1}}, "structure_before_relaxing_made_from_the_r2scan_host": {"lattice_angstrom": [[11.608, 0.095, 0.041], [0.098, 11.899, -0.053], [0.039, -0.054, 11.783]], "positions_angstrom": {"Hf1": [2.3, 10.76, 7.06], "Hf2": [0.79, 4.84, 4.9], "Hf3": [5.36, 8.16, 6.42], "Hf4": [9.33, 5.96, 0.59], "Hf5": [12.0, 3.34, 2.04], "Hf6": [7.18, 4.64, 6.72], "Hf7": [10.53, 9.94, 8.45], "Hf8": [11.01, 7.3, 10.28], "Hf9": [6.46, 11.43, 2.83], "Hf10": [8.48, 4.21, 9.74], "Hf11": [7.86, 10.2, 6.38], "Hf12": [11.11, 9.93, 4.59], "Hf13": [5.86, 2.86, 3.51], "Hf14": [9.37, 4.67, 3.54], "Hf15": [5.29, 5.91, 8.94], "Hf16": [5.64, 5.4, 0.43], "Hf17": [10.75, 1.04, 11.01], "Hf18": [11.95, 11.83, 1.99], "Hf19": [5.27, 2.53, 9.49], "La20": [11.95, 7.47, 2.62], "La21": [5.07, 8.8, 0.74], "La22": [3.11, 9.66, 3.96], "La23": [3.27, 1.43, 1.13], "La24": [8.85, 1.22, 4.67], "La25": [11.21, 3.37, 7.79], "La26": [3.75, 5.93, 3.11], "La27": [5.24, 10.35, 9.31], "La28": [2.32, 4.95, -1.04], "La29": [9.91, 7.21, 6.02], "La30": [0.83, 1.23, 5.16], "La31": [8.38, 0.95, 8.76], "La32": [7.75, 7.97, 9.56], "La33": [5.32, 0.71, 6.45], "La34": [3.8, 4.11, 6.44], "La35": [8.78, 10.27, 12.15], "La36": [7.78, 2.22, 0.89], "La37": [1.71, 7.23, 7.32], "La38": [1.63, 10.26, 10.71], "La39": [7.38, 8.02, 3.5], "O40": [5.92, 3.92, 1.78], "O41": [-0.69, 1.63, 12.9], "O42": [8.58, 3.53, 7.79], "O43": [11.54, 5.56, 6.75], "O44": [3.67, 5.67, 0.75], "O45": [4.19, 15.46, 3.96], "O46": [1.38, 4.94, 2.91], "O47": [5.87, 10.18, 6.88], "O48": [4.84, 4.4, 10.46], "O49": [3.82, 1.71, 10.62], "O50": [5.62, 1.35, 1.9], "O51": [7.48, 5.73, 8.66], "O52": [8.1, 0.23, 2.09], "O53": [2.48, 5.85, 5.37], "O54": [5.7, 3.97, 8.1], "O55": [7.17, 2.68, 10.26], "O56": [1.06, -1.17, 5.42], "O57": [7.46, 10.51, 4.42], "O58": [8.72, 0.52, 11.18], "O59": [1.48, 3.27, 9.17], "O60": [9.97, 2.69, 9.98], "O61": [3.13, 11.29, 8.85], "O62": [11.04, 11.21, 0.35], "O63": [1.2, 12.61, 10.5], "O64": [1.77, 3.29, 0.6], "O65": [10.79, 6.0, 4.16], "O66": [0.92, 9.56, 8.04], "O67": [3.4, 5.74, 8.36], "O68": [8.04, 3.09, 3.33], "O69": [9.97, 9.96, 6.36], "O70": [3.36, 8.91, 6.64], "O71": [5.82, 6.83, 1.88], "O72": [8.41, 5.35, 5.27], "O73": [10.23, 4.37, 1.59], "O74": [0.47, -2.08, 2.81], "O75": [10.11, 7.82, 8.42], "O76": [3.9, 2.15, 7.91], "O77": [10.5, -0.09, 9.21], "O78": [8.98, 7.74, 11.55], "O79": [10.99, 9.3, 10.36], "O80": [1.21, 6.81, 9.69], "O81": [12.95, 1.63, 2.8], "O82": [5.53, 7.96, 8.49], "O83": [10.8, 11.91, 3.81], "O84": [3.54, 11.6, 5.65], "O85": [11.29, 6.77, 0.47], "O86": [1.33, 0.75, 7.48], "O87": [7.07, 9.62, 1.88], "O88": [7.77, 0.34, 6.58], "O89": [7.76, 4.86, -0.12], "O90": [0.42, 8.12, 5.25], "O91": [6.01, 0.71, 8.83], "O92": [3.73, 9.47, 10.88], "O93": [9.95, 5.5, 10.23], "O94": [1.49, 3.3, 5.99], "O95": [6.71, 9.75, -0.85], "O96": [11.01, 3.4, 4.01], "O97": [6.22, 1.01, 4.32], "O98": [8.61, 6.21, 2.43], "O99": [5.6, 6.07, 6.63], "O100": [8.39, 10.16, 8.48], "O101": [2.1, 11.41, 1.05], "O102": [6.24, 3.32, 5.58], "O103": [7.49, 8.18, 6.09], "O104": [-1.85, 8.52, 3.77], "O105": [2.62, 7.84, 2.62], "O106": [5.87, 6.81, 10.77], "O107": [10.42, 1.79, 6.3], "O108": [4.63, 10.61, 2.49], "O109": [5.01, 8.07, 4.44], "Zr110": [2.31, 1.45, 9.1]}}, "gap_in_hse06_ev": 5.25, "gap_in_r2scan_ev": 4.15, "levels": [{"charges": "+1/0", "above_valence_edge_in_hse06_ev": 0.8, "below_conduction_edge_in_hse06_ev": 4.44, "above_valence_edge_in_r2scan_ev": 0.16, "notes_on_hse06": ["Here a carrier lies mainly on the film's atoms beyond the defect's first neighbours at charge +1, in a trap that the film has anyway or that the defect made."]}, {"charges": "0/−1", "above_valence_edge_in_hse06_ev": 5.21, "below_conduction_edge_in_hse06_ev": 0.03, "above_valence_edge_in_r2scan_ev": 4.34}], "vertical_levels": [{"from_charge": "−1", "to_charge": "0", "above_valence_edge_in_hse06_ev": 3.73, "below_conduction_edge_in_hse06_ev": 1.52}], "states_in_hse06": [{"charge": "+1", "unpaired_electrons": 1, "carriers": "some trapped elsewhere in the film", "lowest_of_the_charges_tried_at_fermi_levels": "below 0.80 eV", "formation_energy_in_r2scan_ev": 0.1, "correction_included_in_hse06_ev": 0.01, "bonds_of_the_added_Zr": "O at 2.00, O at 2.03, O at 2.03, O at 2.12, O at 2.18, O at 2.21 Å", "atoms_with_most_spin": [{"atom": "O90", "spin": 0.77, "from_the_added_atom_angstrom": 6.6, "bonds": "Hf at 2.17, La at 2.68, La at 2.78, La at 2.79 Å"}, {"atom": "O56", "spin": 0.18, "from_the_added_atom_angstrom": 4.8, "bonds": "Hf at 2.05, Hf at 2.09, La at 2.59, La at 2.62 Å"}], "other_minima": [{"uncorrected_energy_over_this_in_hse06_ev": 0.38, "unpaired_electrons": 1}, {"uncorrected_energy_over_this_in_hse06_ev": 0.55, "unpaired_electrons": 1, "carriers": "on or beside the defect"}], "unpaired_electrons_tried_in_either_method": [1], "starts": {"HSE06": 3, "r²SCAN": 8}, "largest_force_ev_per_angstrom": 0.015, "relaxed_positions_of_atoms_that_moved_over_0.15_angstrom": {"Hf12": [10.98, 10.02, 4.49], "O56": [1.02, -1.37, 5.38], "O74": [0.28, -2.07, 2.72], "O90": [0.53, 8.24, 5.18]}}, {"charge": "0", "unpaired_electrons": 0, "lowest_of_the_charges_tried_at_fermi_levels": "above 0.80 eV and below 5.21 eV", "formation_energy_in_r2scan_ev": 0.27, "bonds_of_the_added_Zr": "O at 2.00, O at 2.02, O at 2.04, O at 2.12, O at 2.18, O at 2.20 Å", "unpaired_electrons_tried_in_either_method": [0], "starts": {"HSE06": 2, "r²SCAN": 9}, "largest_force_ev_per_angstrom": 0.019}, {"charge": "−1", "unpaired_electrons": 1, "carriers": "on or beside the defect", "lowest_of_the_charges_tried_at_fermi_levels": "above 5.21 eV", "formation_energy_in_r2scan_ev": 4.61, "correction_included_in_hse06_ev": 0.13, "bonds_of_the_added_Zr": "O at 2.04, O at 2.04, O at 2.07, O at 2.20, O at 2.22, O at 2.24 Å", "atoms_with_most_spin": [{"atom": "Zr110", "spin": 0.26}, {"atom": "Hf17", "spin": 0.21, "from_the_added_atom_angstrom": 3.4, "bonds": "O at 2.07, O at 2.07, O at 2.12, O at 2.13, O at 2.16, O at 2.19 Å"}, {"atom": "La25", "spin": 0.13, "from_the_added_atom_angstrom": 3.4, "bonds": "O at 2.31, O at 2.37, O at 2.50, O at 2.57, O at 2.63, O at 2.71, O at 3.10 Å"}], "other_minima": [{"uncorrected_energy_over_this_in_hse06_ev": -0.42, "unpaired_electrons": 1, "carriers": "some trapped elsewhere in the film"}], "unpaired_electrons_tried_in_either_method": [1], "starts": {"HSE06": 2, "r²SCAN": 8}, "largest_force_ev_per_angstrom": 0.018, "relaxed_positions_of_atoms_that_moved_over_0.15_angstrom": {"Hf17": [10.91, 1.07, 10.88], "La21": [5.25, 8.74, 0.7], "La23": [3.09, 1.4, 1.05], "La36": [8.18, 2.39, 0.83], "La38": [1.7, 10.22, 10.85], "O40": [6.08, 3.67, 1.58], "O44": [3.69, 5.49, 0.83], "O45": [4.3, 15.64, 3.94], "O50": [5.1, 1.24, 2.24], "O52": [7.88, 0.35, 1.92], "O59": [1.68, 3.38, 9.09], "O63": [1.44, 12.53, 10.75], "O64": [1.6, 3.31, 0.52], "O73": [10.08, 4.33, 1.56], "O74": [0.17, -2.14, 2.74], "O97": [6.39, 1.03, 4.34], "O101": [2.07, 11.28, 1.29], "O104": [-1.95, 8.48, 3.97], "O108": [4.74, 10.37, 2.49]}}]}